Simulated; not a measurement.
{"formula": "Y2Si2O7", "space_group": "P2_1/m", "property": "surface energy and band edges", "of": {"face": "(1 2 -1)", "termination": "2 O, with 2 O at 0.98 Å and O at 1.30 Å beneath it as cut"}, "method": {"name": "r²SCAN on a slab, with HSE06 for the band edges that are marked so", "program": "dft", "known_error": "In our tests on ten faces, ionisation energies were on average 0.4 eV off in HSE06 and 0.8 in r²SCAN, and up to 1.1 and 1.7 too low (MgO), and seven faces' affinities 0.3 and 0.4 eV off on average, and up to 0.9 and 1.2; the surface energy is untested."}, "notes": ["The band edges are the crystal's own, and leave out the face's states in the gap.", "The cut isn't flat, but goes round some atoms.", "The cut breaks 14.9 Y–O (2.24 to 2.58 Å) bonds per nm², for the two new faces together.", "The slab is bare and stoichiometric. A learned potential (PET-OMat) chose its cut and starting positions, from which r²SCAN relaxed it, with its middle held. A reconstruction may have been missed.", "The remaining notes are on the crystal's structure and ground state.", "The gap in r²SCAN is typically 20 to 30% too narrow, by our tests."], "caution": "Some of these results are doubtful; see the notes after them.", "values": {"surface_energy_J_per_m2": 1.08, "ionisation_energy_eV": 8.06, "electron_affinity_eV": 2.79, "ionisation_energy_hse06_eV": 8.89, "electron_affinity_hse06_eV": 2.49, "gap_at_face_eV": 4.42, "filled_surface_states_above_valence_top_eV": 0.85, "tensile_surface_stress_averaged_over_directions_N_per_m": 2.1, "outer_atoms_move_out_from_slab_middle_A": {"O": {"least": -0.46, "greatest": -0.33}}}, "structure": {"cell": {"a": 5.061, "b": 8.052, "c": 7.369, "beta": 106.94}, "sites": [["Y", "2a", 0, 0, 0], ["Y", "2d", 0.5, 0, 0.5], ["Si", "2e", 0.0246, 0.25, 0.6057], ["Si", "2e", 0.6011, 0.25, 0.1829], ["O", "2e", 0.3154, 0.25, 0.5568], ["O", "2e", 0.758, 0.25, 0.414], ["O", "2e", 0.819, 0.25, 0.0611], ["O", "4f", 0.0361, 0.58, 0.2982], ["O", "4f", 0.4223, 0.0822, 0.1703]], "relaxed_in": "r²SCAN", "starting_structure": "a calculated one from the Materials Project", "slab": {"atoms": 132, "thickness_A": 18.3, "surface_cell": {"a": 7.63, "b": 12.9, "gamma": 73.1}}}, "ground_state": {"method": "r²SCAN", "program": "dft", "energy_above_hull_meV_per_atom": 33, "magnetic_order": "none"}, "notes_on_the_results": {"notes": ["Relaxing moves O atoms by up to 1.5 Å, so the values are of a face that has rearranged, and may no longer end as it was cut.", "The remaining notes are on the crystal's structure and ground state.", "The crystal lies 33 meV per atom above another structure of this formula, a measured one (COD 2013549) in space group C2/m."]}, "run_times": {"this_property": ["The learned potential PET-OMat, first guess at the structure, which DFT may not use (22 atoms): 8 s on 4 vCPUs (Intel Xeon).", "The learned potential PET-OMat, screening and relaxations of candidate slabs, 4 runs: from 3.4 min (at most 200 atoms, 1 face) to 14 min (at most 128 atoms, 14 faces) on 16 vCPUs, summing to 25 min.", "r²SCAN relaxation in a fixed cell, 8 runs (cell with vacuum): from 43 s (88 atoms, 4 k-points, 7 steps) to 91 s (132 atoms, 6 k-points, 7 steps) on 16 vCPUs (AMD EPYC), summing to 8.6 min.", "r²SCAN single point, 17 runs: from 12 s (44 atoms, 24 k-points) to 80 s (66 atoms, 77 k-points, cell with vacuum) on 16 vCPUs (AMD EPYC), summing to 10 min.", "r²SCAN single point, 4 runs: from 14 s (22 atoms, 48 k-points) to 19 s (44 atoms, 18 k-points) on 4 vCPUs (AMD EPYC), summing to 64 s.", "r²SCAN single point with band energies, 4 runs (132 atoms, 6 k-points, cell with vacuum): from 92 s (bands at 14 k-points) to 2.4 min (bands at 17 k-points) on 16 vCPUs (AMD EPYC), summing to 7.7 min.", "r²SCAN single point with band energies, 2 runs (22 atoms, bands at 1 k-point): 10 s (24 k-points) and 10 s (36 k-points) on 4 vCPUs (AMD EPYC).", "HSE06 single point with band energies (22 atoms, 24 k-points, bands at 2 k-points): 19 s on 16 vCPUs (AMD EPYC).", "HSE06 single point, 4 runs (88 atoms, cell with vacuum): from 76 s (2 k-points) to 2.3 min (4 k-points) on 16 vCPUs (AMD EPYC), summing to 7.0 min.", "Together these used 16 vCPU-hours.", "These runs were for 5 cuts of its faces together."]}}